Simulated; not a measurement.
{"formula": "FrRb2Ag3As2", "space_group": "R-3m", "property": "refractive index and optical absorption", "method": {"name": "r²SCAN+rVV10 by independent particles, moved to HSE06's gap, without excitons, local fields, phonons or spin–orbit coupling", "program": "dft", "known_error": "In our tests on 54 crystals with direct gaps over 1.2 eV, it missed the refractive index measured below the gap by 3% on average, while Abbe numbers were about a quarter too high, and absorption near the edge was often only half the measured."}, "notes": ["The onsets share the error of HSE06's gap. In our tests on 80 compounds of Cu or Ag, HSE06 missed the measured gap by 0.35 eV on average, and was usually too narrow.", "Coordinates of k are in the reciprocal axes of the conventional cell.", "The remaining notes are on the crystal's structure and ground state.", "Nearly all the compounds of Fr from which the hull is built are copies of like elements' compounds, so a missing competing phase is likelier than usual.", "The gap in r²SCAN+rVV10 is typically 20 to 30% too narrow, by our tests."], "caution": "Some of these results are doubtful; see the notes after them.", "structure": {"cell": {"a": 6.183, "c": 21.893}, "sites": [["Fr", "3a", 0, 0, 0], ["Rb", "6c", 0, 0, 0.4097], ["Ag", "9d", 0.5, 0, 0.5], ["As", "6c", 0, 0, 0.2495]], "relaxed_in": "r²SCAN+rVV10", "starting_structure": "a guess, made by putting other elements into another crystal's structure, with its cell estimated from like compounds, by learned potentials and a fit to DFT's volumes"}, "values": {"refractive_index_at_long_wavelengths": 2.71, "electronic_permittivity": 7.32, "refractive_index_at_589_nm": 3.35, "refractive_index_at_589_nm_by_polarisation": {"across c": 3.43, "along c": 3.2}, "birefringence_at_long_wavelengths": 0.033, "birefringence_at_589_nm": 0.231, "abbe_number": null, "onset_of_direct_absorption_at_1_per_μm_eV": 1.84, "onset_above_band_gap_eV": 0.06, "onset_of_direct_absorption_at_10_per_μm_eV": 2.38, "direct_absorption_at_589_nm_per_μm": 4.3, "efficiency_of_an_ideal_solar_cell_0.5_μm_thick_by_direct_absorption_percent": 24.9}, "ground_state": {"method": "r²SCAN+rVV10", "program": "dft", "energy_above_hull_meV_per_atom": 0, "magnetic_order": "none"}, "notes_on_the_results": {"notes": ["Every transition is moved up by 0.36 eV, which makes the least direct gap 1.81 eV, as in HSE06. The band gap in HSE06 is 1.78 eV, and without phonons nothing is absorbed between the two.", "The transition across r²SCAN+rVV10's least direct gap, at the zone-boundary point k = (0, 0, 1.5), is allowed: its Kane energy 2|p|²/m is 3.19 eV, as a mean over polarisations (4.8 across c and 0.00 along c). That is summed over the 2 transitions within about 0.03 eV of the lowest.", "Some polarisation reaches 1 per μm at 1.82 eV, and at 2.21 eV all of them do, a spread of 0.38 eV. By axis, it is first reached at 1.82 eV across c and 2.21 eV along c.", "Up to 9 eV, the mean ε₂, smoothed by 0.1 eV, has peaks of 10 at 3.0 eV, 12 at 4.0 eV and 3.1 at 6.9 eV.", "Light of 589 nm lies above the direct gap, so the index there is the real part of a complex one, which we haven't tested and which can change fast with the wavelength. The mean index rises by 0.3353 from 656 to 486 nm, for an Abbe number of 7.0, which doesn't count, since the crystal absorbs at or near those wavelengths.", "Sunlight (AM1.5G) offers 20.1 mA/cm² above the band gap of 1.78 eV, of which a film 500 nm thick on a mirror, with no reflection at its front, absorbs 18.2. With only the radiative loss of a perfect absorber with that gap, a film's efficiency would be 24.9%.", "Spin–orbit coupling, which is left out, narrows the least direct gap by 0.11 eV, and may move the onsets by as much."]}, "run_times": {"this_property": ["HSE06 single point with band energies (8 atoms, 108 k-points, bands at 4 k-points): 31 s on 32 vCPUs (Intel Xeon).", "r²SCAN+rVV10 single point with independent-particle optics, 2 runs (8 atoms, 108 k-points): 30 s (1 k-point for the optics, 14 empty bands) and 7.5 min (43 empty bands, k·p interpolation between the k-points) on 4 vCPUs (AMD EPYC).", "Together these used 48 vCPU-minutes."]}}